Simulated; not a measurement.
{"formula": "Sr2YWO6", "space_group": "C2/m", "property": "magnetic ordering temperature, exchange couplings and magnons", "method": {"name": "r²SCAN+U (U = 3 eV on W) fit to collinear orders' energies, with a classical Monte Carlo", "program": "The DFT code and UppASD 6.0.2", "known_error": "On oxides and fluorides with a U it was mostly too low, and came within a quarter of the measured ordering temperature for 7 of 9 in our first test but only 1 of 11 in a second, where it gave 0.1 to 2 times the measured one, and it was far too high for a ferromagnetic iodide."}, "notes": ["The couplings are from the energies of collinear orders, with the relaxed crystal held. 18 runs were made, in cells of up to 40 atoms. The k-meshes have 16 to 36 points.", "The magnons are from linear spin-wave theory without anisotropy.", "The Curie–Weiss temperature is much rougher than an ordering temperature, and can have the wrong sign where couplings compete.", "A coupling's neighbours are the number of such pairs that an atom of its first site has, on average.", "With the same couplings, quantum spins S would have mean-field and Curie–Weiss temperatures (S + 1)/S times as large as these classical ones.", "With a U the couplings and magnons may still be too strong. Classical spins order too low, which can hide that in the temperature.", "The values leave out spin–orbit coupling.", "The remaining notes are on the crystal's structure and ground state.", "The gap in r²SCAN+U may be too narrow, but a U on Mo or W can also open a gap in a crystal that is really a metal.", "The magnetic orders were compared without spin–orbit coupling, which is strong on W, and can change which is lowest.", "r²SCAN+U can choose the wrong magnetic order, or give one to a crystal that really has none.", "A U can give moments to a compound with one d electron that really has none, as it does the metal SrVO₃, and VO₂, whose ions really pair."], "caution": "Some of these results are doubtful; see the notes after them.", "structure": {"cell": {"a": 9.971, "b": 5.873, "c": 5.891, "beta": 125.62}, "sites": [["Sr", "4i", 0.2477, 0, 0.7315], ["Y", "2a", 0, 0, 0], ["W", "2d", 0, 0.5, 0.5], ["O", "4i", 0.2721, 0, 0.1854], ["O", "8j", 0.0491, 0.2604, 0.3126]], "relaxed_in": "r²SCAN+U (U = 3 eV on W)", "starting_structure": "a calculated one from the Alexandria database"}, "values": {"neel_temperature_K": 24, "mean_field_temperature_K": 57, "curie_weiss_temperature_K": -58, "model_keeps_the_order": true, "magnon_bandwidth_meV": 30, "fastest_magnon_speed_km_per_s": 21, "slowest_magnon_speed_km_per_s": 1.2, "mean_spins_with_what_they_induce_μB": {"W": 1.0}, "chief_couplings": [{"pair": "W–W", "distance_Å": 5.79, "neighbours": 4, "spins": "half opposed", "J_meV": 0.17}, {"pair": "W–W", "distance_Å": 5.83, "neighbours": 4, "spins": "half opposed", "J_meV": 0.03}, {"pair": "W–W", "distance_Å": 5.87, "neighbours": 2, "spins": "opposed", "J_meV": -4.86}, {"pair": "W–W", "distance_Å": 5.89, "neighbours": 2, "spins": "opposed", "J_meV": -2.77}, {"pair": "W–W", "distance_Å": 8.11, "neighbours": 2, "spins": "parallel", "J_meV": 0.01}, {"pair": "W–W", "distance_Å": 8.32, "neighbours": 4, "spins": "parallel", "J_meV": -0.14}]}, "ground_state": {"method": "r²SCAN+U", "program": "dft", "energy_above_hull_meV_per_atom": 17, "magnetic_order": "antiferromagnetic"}, "notes_on_the_results": {"notes": ["They are fitted to E = −Σ J e·e over pairs of unit vectors, so a positive J favours parallel spins. There are 6 couplings, out to 8.3 Å, which take in those of longer bonds. The fit misses the energies by 0.01 meV per spin, where those energies span 16 meV per spin.", "All of one atom's couplings add up to: W +14.7 meV. In such a sum each counts as positive where it favours this order. In the model, parallel spins lie 15 meV per spin above this order, with the structure held.", "In the model this order is stable against every small turn, so no spiral, canting or other order lies lower.", "In one direction its order has next to no stiffness, since its layers or chains are hardly coupled or since couplings cancel, and a lone layer or chain of such spins never quite orders. So the Monte Carlo's figure is only an estimate: the temperature at which the order spreads across the finite sample that was simulated, or across one of its layers. Whether and where the real crystal orders would depend on its anisotropy and on quantum fluctuations, which are left out.", "The remaining notes are on the crystal's structure and ground state.", "The lowest calculated mixture of competing phases rests on the fitted energy of W, with which that metal's compounds are usually off by 0.1 eV for each of its atoms, and seldom by over 0.3. Alloys and other metal-rich compounds of W are left out in r²SCAN+U, and one of them might lower the mixture."]}, "run_times": {"this_property": ["r²SCAN+U single point, 12 runs (spin-polarised): from 12 s (20 atoms, 32 k-points) to 24 s (40 atoms, 16 k-points) on 16 vCPUs (AMD EPYC), summing to 3.4 min.", "r²SCAN+U single point, 6 runs (20 atoms, spin-polarised): from 20 s to 32 s (both of those: 32 k-points) on 4 vCPUs (AMD EPYC), summing to 2.6 min.", "UppASD, classical Heisenberg Monte Carlo temperature scan with the model's ground state and spin waves (2 spins and 18 couplings per cell, supercells of some thousands of spins): 23 s on 16 vCPUs (AMD EPYC).", "Together these used 71 vCPU-minutes."]}}